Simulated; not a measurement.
{"what": "The least recoil energy that knocks Cl off a surface, as in sputtering and in the ion step of plasma atomic layer etching", "surface": "bare TiN(100), then modified (added Cl: 1 in the cell, or 1.4 per nm²)", "kick": "It's given to the Cl atom, along the outward normal.", "series": "Other records change the material, its ending, the modifier, its coverage, the kicked atoms or the angle.", "method": "Born–Oppenheimer molecular dynamics in plane-wave PAW DFT, with r²SCAN in VASP, a cutoff of 400 eV and no dipole correction. It has a shifted 2×2 mesh, Gaussian smearing of 0.2 eV, whose free energy it follows, and the PAW files Cl, N and Ti_pv.", "search": "The kicked atoms are given one common velocity, and the rest start still, at 0 K. Velocity Verlet moves them on VASP's forces, with no thermostat and a time step that keeps each move under about 0.1 Å. As bonds stretch, the electrons are solved again from spin-polarised starts, and a lower state is taken. A trial near the threshold then goes back to about where that state became the lower. The energy that it still gains is added to the outward motion of the kicked atoms and their ligands. A trial ends once the leading atom has turned back, or has come clear, with whatever it carries, by 2.5 Å more than the covalent radii's sum and at least 4 Å, or by 0.8 Å less once it's over the whole slab and pulled by under 0.2 eV/Å. One that does neither in 1.6 ps or 700 steps, or that nears the slab's next image, counts as not leaving. One that is clear counts as leaving if it has energy to spare. That is its kinetic energy along the normal, less the binding that remains and the numerical drift of the total energy, of which a hot molecule, or one with atoms that weren't kicked, is charged only its rise's share. The binding comes from the slab and the fragment calculated apart, each neutral and as it stands. Kicks are tried until one that takes it off and one that doesn't lie within 6%. That assumes that a stronger kick never does less, which can fail where the atom runs into others or can take them with it. Where that seemed likely, a weaker kick was tried too.", "limits": "This is one site and one direction, and counts only the first flight. What leaves is taken to be neutral, and the electrons stay in their lowest state that was found. Their total spin is free to change, which a real flight may be too quick for, and would then cost more. There are no vibrations, which would spread the threshold, and no spin–orbit coupling, which would lower it for a heavy open-shell atom. It isn't the ion energy at which sputtering begins, since an ion passes on only part of its energy, and that has to be turned outwards.", "check_against_measurements": "Three thresholds in r²SCAN were checked against electron-beam damage. A threshold's largest part is the energy to free an atom, which was checked by 24 elements' cohesive energies, without zero-point or spin–orbit terms. In r²SCAN those are a mean of 0.36 eV (6%) off, and the differences between elements 0.51 eV (25%), of which 94% have the right sign. The three thresholds meet the marks that were set beforehand, and those differences miss theirs, of 20%. Neither check has a surface of this sort, so it's unchecked.", "slab": "Ti₃₂ClN₃₂, over 71 Å². The slab was cut from the bulk crystal, with 4 atomic layers. The lowest 2 are held at the bulk's places. The modified layer is the lowest, in r²SCAN+rVV10 in our DFT code, of those that learned potentials proposed after 5,661 trial structures. A plasma leaves a layer that is less ordered, and often thicker. Its lattice is r²SCAN+rVV10's, from our DFT code. Its free atoms were relaxed in r²SCAN in VASP, to a largest force of 0.03 eV/Å.", "threshold_in_r²SCAN": {"eV": 4.34, "between_eV": [4.244, 4.477], "found": "where the spare energy vanishes, by interpolation", "the_Cl_leaves_just_above_it_as": "Cl", "ratio_to_the_frozen_removal_energy": 0.96}, "doubts": ["Some of these results are doubtful; see the notes after them."], "the_kicked_atoms": {"about": "In r²SCAN, before the kick. Bonds are judged by distance, up to 1.25 times the covalent radii's sum, but none is counted between a compound's cations, and only one for an H on a non-metal. Bader's charges scatter by about 0.1 e between like atoms.", "kicked_mass_Da": 35.5, "depth_of_the_Cl_under_the_highest_atom_Å": 0.0, "bonds_to_the_rest_Å": {"Cl–Ti": [2.35]}, "Bader_charges_e": {"the_kicked_Cl": -0.71, "mean_of_the_atoms_that_hold_it": {"Ti": 1.89}}}, "frozen_removal_energy": {"about": "The energy to take the kicked atoms far away with every atom frozen, theirs and the slab's, as single points on the r²SCAN structure. The slab and the free atoms are each neutral, and each the lowest that a few starting spins led to. The other methods start from r²SCAN's electronic states, and only rVV10 has long-range dispersion. Nothing relaxes, so it's more than a desorption energy.", "eV": {"r²SCAN": 4.53, "r²SCAN+rVV10": 4.63, "PBEsol": 4.52, "RPBE": 4.12}, "the_methods": "agree that it costs energy", "spread_eV": 0.51, "spread_%_of_r²SCAN's": 11.4, "moments_in_r²SCAN_μB": {"free Cl": 1, "the slab that is left": 0.0}}, "trials_in_r²SCAN": [{"kick_eV": 4.244, "outcome": "Cl comes clear, but would fall back", "after_fs": 75, "steps_calculated": 31, "highest_rise_Å": 2.65, "kinetic_energy_along_the_normal_eV": 1.37, "binding_that_remains_eV": 1.52, "spare_eV": -0.1, "drift_of_the_total_energy_%_of_the_kick": -1.3}, {"kick_eV": 4.477, "outcome": "Cl leaves", "after_fs": 73, "steps_calculated": 31, "highest_rise_Å": 2.7, "kinetic_energy_along_the_normal_eV": 1.57, "binding_that_remains_eV": 1.5, "spare_eV": 0.14, "drift_of_the_total_energy_%_of_the_kick": -1.4}, {"kick_eV": 6.639, "outcome": "Cl leaves", "after_fs": 54, "steps_calculated": 31, "highest_rise_Å": 2.77, "kinetic_energy_along_the_normal_eV": 3.72, "binding_that_remains_eV": 1.49, "spare_eV": 2.27, "drift_of_the_total_energy_%_of_the_kick": -0.7}], "the_slowest_flight_that_left": {"about": "In r²SCAN, after the kick of 4.477 eV. The rise, the kinetic energy and the pull are along the normal, for the centre of mass of the kicked atoms with any ligands that hung on them, less any that have broken away. Their moment is that within the PAW spheres, which hold only part of it.", "columns": ["fs", "rise_Å", "kinetic_energy_eV", "the_cell's_potential_energy_eV", "pull_back_eV_per_Å", "moment_μB"], "rows": [[10.5, 0.5, 3.89, 0.59, 1.75, 0.0], [22.88, 1.04, 2.99, 1.46, 1.56, 0.0], [37.06, 1.57, 2.29, 2.13, 1.09, 0.0], [50.33, 2.02, 1.89, 2.45, 0.69, 0.0], [67.17, 2.54, 1.63, 2.6, 0.33, 0.0]], "hardest_pull_eV_per_Å": 1.75, "at_a_rise_of_Å": 0.5, "as_Cl_comes_clear": {"angle_from_the_normal_deg": 0, "kinetic_energy_of_its_sideways_motion_eV": 0.0, "kinetic_energy_of_the_slab_eV": 0.2, "largest_move_of_an_atom_of_the_slab_Å": 0.14}}, "least_energy_of_a_particle_that_could_give_the_kick": {"about": "By the kinematics of one elastic head-on collision, from the r²SCAN threshold. They hold only for one direct hit from behind the atom, as by an electron that has crossed a thin foil, and aren't thresholds for a plasma's ions.", "an_ion_eV": {"He": 11.9, "Ne": 4.7, "Ar": 4.36, "Kr": 5.2, "Xe": 6.49}, "an_electron_keV": 65.9}, "tests_of_the_method": {"The frozen removal energy in r²SCAN on a shifted 4×4 mesh": {"eV": 4.51, "difference_eV": -0.01, "difference_%": -0.3}}, "structure": {"about": "In Å, with atoms counted from 0.", "cell": [[8.449, 0.0, 0.0], [0.0, 8.449, 0.0], [0.0, 0.0, 22.8]], "symbols": ["Ti", "Ti", "Ti", "Ti", "Ti", "Ti", "Ti", "Ti", "N", "N", "N", "N", "N", "N", "N", "N", "Ti", "Ti", "Ti", "Ti", "Ti", "Ti", "Ti", "Ti", "N", "N", "N", "N", "N", "N", "N", "N", "Ti", "Ti", "Ti", "Ti", "Ti", "Ti", "Ti", "Ti", "N", "N", "N", "N", "N", "N", "N", "N", "Ti", "Ti", "Ti", "Ti", "Ti", "Ti", "Ti", "Ti", "N", "N", "N", "N", "N", "N", "N", "N", "Cl"], "positions": [[2.112, 4.224, 2.0], [4.224, 6.336, 2.0], [2.112, 0.0, 2.0], [4.224, 2.112, 2.0], [6.336, 4.224, 2.0], [0.0, 6.336, 2.0], [6.336, 0.0, 2.0], [0.0, 2.112, 2.0], [4.224, 4.224, 2.0], [6.336, 6.336, 2.0], [4.224, 0.0, 2.0], [6.336, 2.112, 2.0], [0.0, 4.224, 2.0], [2.112, 6.336, 2.0], [0.0, 0.0, 2.0], [2.112, 2.112, 2.0], [4.224, 4.224, 4.112], [6.336, 6.336, 4.112], [4.224, 0.0, 4.112], [6.336, 2.112, 4.112], [0.0, 4.224, 4.112], [2.112, 6.336, 4.112], [0.0, 0.0, 4.112], [2.112, 2.112, 4.112], [6.336, 4.224, 4.112], [0.0, 6.336, 4.112], [6.336, 0.0, 4.112], [0.0, 2.112, 4.112], [2.112, 4.224, 4.112], [4.224, 6.336, 4.112], [2.112, 0.0, 4.112], [4.224, 2.112, 4.112], [6.369, 4.224, 6.272], [0.0, 6.304, 6.272], [6.325, 0.0, 6.298], [0.0, 2.145, 6.272], [2.079, 4.224, 6.272], [4.224, 6.348, 6.298], [2.124, 0.0, 6.298], [4.224, 2.101, 6.298], [0.0, 4.224, 6.283], [2.113, 6.337, 6.261], [0.0, 0.0, 6.267], [2.113, 2.111, 6.261], [4.224, 4.224, 6.267], [6.336, 6.337, 6.261], [4.224, 0.0, 6.262], [6.336, 2.111, 6.261], [0.0, 4.224, 8.533], [2.107, 6.332, 8.305], [0.0, 0.0, 8.289], [2.108, 2.117, 8.305], [4.224, 4.224, 8.289], [6.341, 6.332, 8.305], [4.224, 0.0, 8.315], [6.341, 2.117, 8.305], [2.125, 4.224, 8.397], [4.224, 6.331, 8.455], [2.106, 0.0, 8.455], [4.224, 2.118, 8.455], [6.323, 4.224, 8.397], [0.0, 6.35, 8.397], [6.342, 0.0, 8.455], [0.0, 2.099, 8.397], [-0.001, 4.224, 10.884]], "held_atoms": [0, 1, 2, 3, 4, 5, 6, 7, 8, 9, 10, 11, 12, 13, 14, 15, 16, 17, 18, 19, 20, 21, 22, 23, 24, 25, 26, 27, 28, 29, 30, 31], "kicked_atoms": [64], "direction_of_the_kick": [0, 0, 1], "moves_of_over_0.2_Å_by_the_end_of_the_trial_at_4.477_eV": {"Cl 64": [0.0, 0.0, 2.7]}}, "notes_on_the_results": {"doubts": ["At 4.244 eV much binding remained where the trajectory stopped, 1.52 eV (36% of the kick). That usually means that the fragment still shares charge with the slab, which r²SCAN exaggerates. Any further loss to the slab is neglected.", "At 4.477 eV much binding remained where the trajectory stopped, 1.50 eV (34% of the kick). That usually means that the fragment still shares charge with the slab, which r²SCAN exaggerates. Any further loss to the slab is neglected."]}, "run_times": ["r²SCAN relaxation in VASP (65 atoms): 1,573 s on 32 vCPUs (AMD EPYC).", "single point in VASP (r²SCAN), 7 runs (64 to 65 atoms): 203 to 859 s each on 32 vCPUs (AMD EPYC, Intel Xeon).", "single points of a free atom or molecule in VASP, in several spin states (r²SCAN) (1 atoms): 31 s on 16 vCPUs (AMD EPYC).", "a leg of a r²SCAN trajectory in VASP, 4 runs (65 atoms): 645 to 4,978 s each on 32 vCPUs (AMD EPYC, Intel Xeon).", "single points in VASP (r²SCAN, r²SCAN+rVV10, PBEsol, RPBE), 2 runs (64 to 65 atoms): 222 to 356 s each on 32 vCPUs (AMD EPYC, Intel Xeon).", "single points of a free atom or molecule in VASP, in several spin states (r²SCAN, r²SCAN+rVV10, PBEsol, RPBE) (1 atoms): 41 s on 16 vCPUs (AMD EPYC).", "r²SCAN single point in VASP, with Bader's charges by critic2 (65 atoms): 230 s on 32 vCPUs (AMD EPYC)."]}